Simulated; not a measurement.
{"formula": "Sc6IrTe2", "space_group": "P-62m", "property": "vacancy", "of": {"defect": "Sc vacancy", "site": ["Sc", "3f", 0.3873, 0, 0], "charge": 0}, "method": {"name": "r²SCAN supercell, relaxed in a fixed cell", "program": "dft", "known_error": "In 25 pure metals the vacancy's energy was 0.3 eV from the measured one on average and up to 1.1 eV off; no alloy or metallic compound was checked, and of magnetic compounds only two oxides, whose O vacancies were 0.3 and 0.9 eV too high."}, "notes": ["It is in a ferromagnetic supercell of 54 atoms that repeats every 10.9 Å.", "In the compound the chemical potential of Sc is at most its element's, and wherever it is lower, the vacancy costs less by as much.", "An element's sites are numbered in the order in which the structure lists them.", "The values leave out spin–orbit coupling."], "caution": "Some of these results are doubtful; see the notes after them.", "structure": {"cell": {"a": 7.748, "c": 3.832}, "sites": [["Sc", "3f", 0.3873, 0, 0], ["Sc", "3g", 0.7597, 0, 0.5], ["Ir", "1a", 0, 0, 0], ["Te", "2d", "1/3", "2/3", 0.5]], "relaxed_in": "r²SCAN", "starting_structure": "a calculated one from the Materials Cloud three-dimensional crystals database, as copied in the data set Massive Atomic Diversity"}, "values": {"formation_energy_with_its_atom_put_in_its_element_eV": 0.98, "the_same_with_no_atom_moved_eV": 1.51, "element_as": "hcp Sc (space group P6_3/mmc, ferromagnetic in r²SCAN, unlike the real metal; the moments lower that metal by about 40 meV per Sc atom)", "change_of_net_moment_muB": null}, "ground_state": {"method": "r²SCAN", "program": "dft", "energy_above_hull_meV_per_atom": 8, "magnetic_order": "ferromagnetic", "kind_of_order_is_decided_in_this_method": false}, "notes_on_the_results": {"notes": ["Of the sites that DFT relaxed, the cheapest is Sc1.", "Relaxing moves the nearest atoms: 1 Ir by 0.34 Å outwards; 4 Te by 0.03 Å outwards on average; 6 Sc by between 0.15 Å inwards and 0.02 Å outwards.", "It changes the crystal's net moment by −1.45 μB. The supercell loses most of its net moment, so a lone defect's effect on the moment may be very different.", "The vacancy is set against the supercell relaxed without it, which lies 0.12 eV under the undistorted crystal. One Sc lies 8.6 Å away, about as far as the supercell reaches, yet its bond to one Sc, which is 5.2 Å from the defect, goes from 3.46 to 3.33 Å. So the distortion may be that of the defect and its copies together, and a lone one's may differ. A learned potential (PET-OMat) gave DFT its first guesses, and found no other low minimum by pushing the atoms around this vacancy. From the undistorted crystal, DFT reached the same energy. Also relaxed: Sc2, 0.64 eV higher (its largest move is Ir's 0.35 Å). That comparison is only on the relaxation's coarser k-points.", "The remaining notes are on the crystal's structure and ground state.", "The magnetic order is undecided, since the lowest states are too close to rank with confidence. DFT often gives a metal weak moments that the real one lacks, so this one's may not be real."]}, "run_times": {"this_property": ["The learned potential PET-OMat, relaxations of a supercell with a vacancy (53 atoms, 2 defect positions): 66 s on 16 vCPUs (AMD EPYC).", "r²SCAN relaxation in a fixed cell, 10 runs (3×3×3 k-mesh, spin-polarised): from 5.0 min (54 atoms, 6 steps) to 15 min (53 atoms, 16 steps) on 16 vCPUs, summing to 95 min.", "r²SCAN single point, 6 runs: from 48 s (53 atoms, 3×3×3 k-mesh) to 5.5 min (9 atoms, 1,050 k-points, spin-polarised) on 16 vCPUs (AMD EPYC), summing to 21 min.", "r²SCAN single point, 2 runs (9 atoms, 162 k-points, spin-polarised): 46 to 64 s each on 4 vCPUs (AMD EPYC).", "Together these used 31 vCPU-hours.", "Its runs, timed or not, include those on the perfect crystal, but not any shared ones behind its element's energy."]}}